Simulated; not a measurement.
{"formula": "V7Ni", "space_group": "Im-3m", "property": "relaxed structure and formation energy", "method": {"name": "r²SCAN", "program": "dft", "known_error": "On magnetic metals in our tests, it missed measured formation enthalpies by 0.08 eV per atom and volumes by 2% on average. Its competing phases and elements may have used any of our builds. Put on one zero, their energies agreed within 0.13 meV per atom in nine of ten, but about one magnetic run in fifty ended in another state."}, "notes": ["A learned potential took the relaxation's first steps, and DFT finished it. No distortion of lower symmetry was looked for, except any that an order of spins or orbitals brings, so the crystal may be unstable against one.", "The hull is built from a list of measured and predicted phases of these elements, in the same method. Most of those were relaxed by a learned potential and then loosely by DFT, which in a few left the potential's cell as it was.", "In our tests the cohesive energies of 22 transition metals missed by 0.4 eV per atom on average, and a compound carries its elements' errors in proportion.", "The states at the Fermi level are averaged over about 0.1 eV.", "A label such as V1 counts that element's sites, in the structure's order.", "The formation energy is relative to bcc V and ferromagnetic fcc Ni."], "caution": "Some of these results are doubtful; see the notes after them.", "structure": {"cell": {"a": 5.901}, "sites": [["V", "6b", 0, 0.5, 0.5], ["V", "8c", 0.25, 0.25, 0.25], ["Ni", "2a", 0, 0, 0]], "relaxed_in": "r²SCAN", "before_relaxation": {"source": "a calculated one, made by putting other elements into a structure from the Materials Project or the Crystallography Open Database and relaxing it with the learned potential PET-OMat", "space_group": "Im-3m", "cell": {"a": 5.933}, "sites": [["V", "6b", 0, 0.5, 0.5], ["V", "8c", 0.25, 0.25, 0.25], ["Ni", "2a", 0, 0, 0]]}}, "values": {"formation_energy_eV_per_atom": -0.051, "energy_above_hull_meV_per_atom": 33, "cohesive_energy_eV_per_atom": 4.72, "band_gap_eV": 0.0, "states_at_fermi_level_per_eV_per_atom": 0.94, "unenhanced_sommerfeld_coefficient_mJ_per_K2_per_mol_of_atoms": 2.21, "density_g_per_cm3": 6.71, "volume_Å3_per_atom": 12.85, "magnetic_order": "antiferromagnetic", "kind_of_order_is_decided_in_this_method": true, "net_moment_μB_per_formula_unit": 0.0, "dimensions_of_bonding": 3, "is_polar": false, "nearest_neighbours_Å": {"V–Ni": 2.56, "V–V": 2.56}, "neighbours": {"V1": "12 V (8 at 2.56 and 4 at 2.95 Å) and 2 Ni at 2.95 Å", "V2": "2 Ni at 2.56 Å and 12 V (6 at 2.56 and 6 at 2.95 Å)", "Ni": "14 V (8 at 2.56 and 6 at 2.95 Å)"}, "lowest_mixture_of_other_formulas": [{"formula": "V3Ni", "space_group": "Pm-3n", "share_of_atoms": 0.5, "formation_energy_eV_per_atom": -0.17, "structure_is_from": "the Materials Project"}, {"formula": "V", "share_of_atoms": 0.5}], "energy_above_that_mixture_meV_per_atom": 33}, "notes_on_the_results": {"notes": ["Another structure of this formula, one from Alexandria in space group I4/mmm, lies 11 meV per atom below the crystal. That structure has a formation energy of −0.062 eV per atom and 12.8 Å³ per atom, and is listed with 8 atoms in its primitive cell. On its own mesh of k-points, that structure's gap is zero in r²SCAN.", "DFT often gives a metal weak moments that the real one lacks, so this one's may not be real.", "In its magnetic order, a distortion strains the crystal by up to 0.3%, which is averaged out in the structure that is given."]}, "run_times": {"relaxation_and_ground_state": ["The learned potential PET-OMat, first guess at the structure, which DFT may not use (8 atoms): 6 s on 4 vCPUs (Intel Xeon).", "r²SCAN single point, 13 runs: from 7 s (8 atoms, 5×5×5 k-mesh, spin-polarised) to 68 s (16 atoms, 256 k-points, spin-polarised, light settings) on 4 vCPUs (Intel Xeon), summing to 4.7 min.", "r²SCAN single point, 3 runs (16 atoms, spin-polarised): from 9 s (256 k-points, light settings) to 38 s (500 k-points) on 16 vCPUs (Intel Xeon), summing to 82 s.", "r²SCAN relaxation, 2 runs (spin-polarised, 5 steps): 10 s (8 atoms, 8×8×8 k-mesh) and 64 s (16 atoms, 500 k-points) on 16 vCPUs (Intel Xeon).", "r²SCAN single point with band energies (16 atoms, 500 k-points, bands at 125 k-points, spin-polarised): 47 s on 16 vCPUs (Intel Xeon).", "Together these used 73 vCPU-minutes."]}}